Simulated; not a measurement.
{"material": "Ruddlesden–Popper Sr₂ZrO₄, as a (001) film at +2% biaxial strain", "wanted": "its permittivity, soft modes and gap, as a capacitor's dielectric", "series": ["Ruddlesden–Popper Sr₂MO₄, as a (001) film at +2% biaxial strain: M changes", "Ruddlesden–Popper Sr₂ZrO₄, as a (001) film under biaxial strain: the strain changes", "Ruddlesden–Popper A₂ZrO₄, as a (001) film at +2% biaxial strain: A changes", "Ruddlesden–Popper Srₙ₊₁ZrₙO₃ₙ₊₁, as a (001) film at +2% biaxial strain: n changes"], "method": "Plane-wave PAW DFT in VASP 6.6.1 (a patched build, r10), at 0 K and without spin, in a neutral periodic cell, Sr₈Zr₄O₁₆. It has a cutoff of 600 eV, mostly the GW potentials, a correction for Pulay stress, and 8 k-points, moved a quarter of a step off Γ. The learned potential PET-MAD searched for distortions from 33 shaken starts, and PBEsol relaxed its lowest minimum. Each functional relaxed the atoms and the lattice itself, and went on downhill wherever a vibration at Γ was unstable, alone or with a strain, whose stiffness was taken from the learned potential. So only distortions with this cell's period were tried. The film is a bulk cell with no surfaces, which can stretch and shear out of its plane. Its strain is counted from the stress-free cell's lattice in the same functional, made tetragonal at its own volume, and is positive in tension. Force constants are by central differences: along all 81 directions in PBEsol, and along the soft and polar ones (12 in r²SCAN+rVV10 and 12 in the LDA) in the others, with PBEsol's between the rest. Optical permittivities and Born charges are by perturbation theory, which VASP doesn't have for meta-GGAs. So each permittivity that is labelled r²SCAN+rVV10 has that functional's structure and forces, but PBEsol's optical part and Born charges on that structure. For fields of 1 MV/cm, the atoms are relaxed at fixed strain under the field's forces on their zero-field Born charges, with the symmetry that the field leaves. Gaps are on a finer mesh through Γ. A hybrid's is for the r²SCAN+rVV10 structure, as PBEsol's gap there plus the hybrid's change from it on a coarse mesh. The dielectric-dependent hybrid is PBE0 with its share of exact exchange set to 1 over PBEsol's mean optical permittivity there.", "definitions": "Permittivities are relative and at fixed strain, for one domain with classical ions at 0 K, and have no part from moving walls, hopping defects or carriers. a, b and c are the conventional axes of the ideal Ruddlesden–Popper structure, as this cell deforms them. Where it shears them, values along a, b and c are along the three perpendicular directions that lie nearest to them. A mean is a third of the trace. A numerical range is for every force constant being 0.1 eV/Å² stiffer or softer, and a permittivity is given as over a value where a direction that carries a dipole is too flat to resolve. The permittivity between two fields is the change in electric displacement over the change in field, each applied to the relaxed cell. An axis's soft mode is the lowest transverse vibration that gives at least a tenth of the ions' permittivity along it, or else the one that gives most. Where several give about a tenth, a slight change in the forces can change which that is. Even with no strain, a film's plane can split equal vibrations, and so their share. A negative frequency is an imaginary one. A polar distortion is one that allows a polarisation which the ions on their ideal sites wouldn't, and may be only a dopant's off-centring. Shifts are from the nearest ideal sites, less the anions' mean shift. Their polarisation has no part from the electrons, and includes that of the atoms that move around a dopant or vacancy, which isn't ferroelectricity. Space groups hold within 0.012 Å, and coordinations are Hoppe's effective ones. A cell's framework is the bonds of the cations on Zr's sites, up to 1.3 times each one's mean length. The cell counts as its phase while it keeps most of the ideal framework's bonds, gains few others, and keeps roughly its shape, so it may be tilted, distorted, or rebuilt around a dopant.", "known_errors": ["Against measurements, where the first method is judged by marks that were set beforehand. In these checks alone, a cell with any polar distortion counts as having a 1/ε of 0, since none of the measured crystals is ferroelectric.", "1/ε of zirconates, hafnates, scandates and like perovskites at room temperature, in r²SCAN+rVV10, PBEsol and the LDA: 22 values are off by a mean 10%, 13% and 11%, or with signs −2.5%, −8% and −2.3% (mark 20%). That passes.", "1/ε between undoped oxides or their axes, in r²SCAN+rVV10, PBEsol and the LDA: 20 changes are off by 23%, 24% and 26% of their mean size (mark 50%); the sign is right in 20, 20 and 20 of 20 (mark 80%). That passes. Scored again afterwards, with each polar cell's own permittivity: 20 changes are off by 24%, 26% and 26% of their mean size; the sign is right in 20, 19 and 20 of 20.", "Anatase's soft mode under strain, with no measurement on strained rutile, in r²SCAN+rVV10, PBEsol and the LDA: 3 changes are off by 113%, 121% and 62% of their mean size (mark 50%); the sign is right in 3, 3 and 3 of 3 (mark 100%). That misses.", "The permittivity in a field has no check against measurements for such oxides.", "Undoped oxides' soft modes at room temperature, in r²SCAN+rVV10, PBEsol and the LDA: 11 values are off by a mean 17%, 27% and 15%, or with signs −14%, −27% and −9% (mark 15%). That misses.", "Lattice constants from rutile to RuO₂, IrO₂ and SnO₂, in r²SCAN+rVV10, PBEsol and the LDA: 6 changes are off by 10%, 17% and 16% of their mean size (mark 20%); the sign is right in 6, 6 and 6 of 6 (mark 100%). That passes.", "Undoped oxides' lattice constants at room temperature, in r²SCAN+rVV10, PBEsol and the LDA: 12 values are off by a mean 0.2%, 0.3% and 1.2%, or with signs −0.2%, −0.3% and −1.2% (mark 0.5%). That passes.", "Undoped oxides' optical permittivity, which for the first method is PBEsol's on its structure, in r²SCAN+rVV10, PBEsol and the LDA: 7 values are off by a mean 15%, 16% and 15%, or with signs 15%, 16% and 15% (mark 10%). That misses.", "Undoped oxides' gaps, mostly optical ones, in HSE06, the dielectric-dependent hybrid, r²SCAN+rVV10, PBEsol and the LDA: 18 values are off by a mean 8%, 6%, 29%, 42% and 40%, or with signs −2.6%, 3.0%, −29%, −42% and −40% (mark 10%); 11 changes are off by 38%, 20%, 38%, 48% and 43% of their mean size (mark 50%); the sign is right in 10, 11, 10, 9 and 10 of 11 (mark 80%). That passes.", "A ferroelectric cell's permittivity is that of one frozen domain. So a dopant or strain that makes it more polar can lower it here, and yet raise it at room temperature, by bringing the Curie point nearer. No such permittivity has a check against measurements.", "A finer k-mesh moved a soft mode's force constant by up to 0.1 eV/Å² in rutile, anatase and SrTiO₃, which is about 3% of a permittivity of 100, and 30% of one of 1,000. Equivalent axes can differ by as much. Four cases were repeated whole on finer meshes, which moved their gaps by under 1%.", "In the first 63 repeats in Quantum ESPRESSO, with other potentials, PBEsol's 1/ε differed by a median 3%. Soft crystals differed more: KTaO₃'s permittivity was about 330 here and 2,500 there, and BaO's 109 and 75.", "The learned potential slightly favours polar forms. Of the first 135 cells that were searched again from another seed, two ended lower, by 1 and 4 meV per formula unit. "], "static_permittivity_normal_to_the_film": {"r²SCAN+rVV10": 13.6, "PBEsol": 14.1, "LDA": 13.4}, "static_permittivity_along_a_b_c": {"r²SCAN+rVV10": [29.1, 29.1, 13.6], "PBEsol": [32.6, 32.6, 14.1], "LDA": [28.5, 28.5, 13.4]}, "mean_static_permittivity": {"r²SCAN+rVV10": 23.9, "PBEsol": 26.4, "LDA": 23.5}, "optical_permittivity_along_a_b_c": {"PBEsol on the r²SCAN+rVV10 structure": [4.2, 4.2, 4.14], "PBEsol": [4.2, 4.2, 4.13], "LDA": [4.21, 4.21, 4.14]}, "normal to the film": {"static_permittivity's_numerical_range": {"r²SCAN+rVV10": [13.4, 13.7], "PBEsol": [13.9, 14.2], "LDA": [13.3, 13.5]}, "permittivity_between_fields_of_±1_MV_per_cm": {"r²SCAN+rVV10": 13.6, "PBEsol": 14.1, "LDA": 13.4}, "polarisation_gained_in_each_field_uC_per_cm2": {"r²SCAN+rVV10": [1.11, 1.11], "PBEsol": [1.16, 1.16], "LDA": [1.09, 1.09]}, "energy_stored_in_each_field_J_per_cm3": {"r²SCAN+rVV10": [0.56, 0.56], "PBEsol": [0.58, 0.58], "LDA": [0.55, 0.55]}}, "soft_mode_along_a_b_c_per_cm": {"r²SCAN+rVV10": [174, 174, 172], "PBEsol": [161, 161, 165], "LDA": [170, 170, 172]}, "its_share_of_the_ions'_permittivity": {"r²SCAN+rVV10": [0.52, 0.52, 0.32], "PBEsol": [0.48, 0.48, 0.36], "LDA": [0.48, 0.48, 0.34]}, "the_cell's_lowest_and_highest_optical_vibration_per_cm": {"PBEsol": [65, 725]}, "gap_eV": {"r²SCAN+rVV10": 3.72, "PBEsol": 3.15, "LDA": 3.12, "HSE06": 4.78, "dielectric-dependent hybrid": 5.43}, "dielectric-dependent_hybrid's_share_of_exact_exchange": 0.239, "space_group": {"r²SCAN+rVV10": "P4_2/ncm", "PBEsol": "P4_2/ncm", "LDA": "P4_2/ncm"}, "a_b_c_A": {"r²SCAN+rVV10": [4.223, 4.223, 12.306], "PBEsol": [4.222, 4.222, 12.218], "LDA": [4.188, 4.188, 12.081]}, "angles_deg": {"r²SCAN+rVV10": [90.0, 90.0, 90.0], "PBEsol": [90.0, 90.0, 90.0], "LDA": [90.0, 90.0, 90.0]}, "volume_per_formula_unit_A3": {"r²SCAN+rVV10": 109.72, "PBEsol": 108.91, "LDA": 105.95}, "mean_polar_shift_of_Zr_along_a_b_c_A": {"r²SCAN+rVV10": [0.0, 0.0, 0.0], "PBEsol": [0.0, 0.0, 0.0], "LDA": [0.0, 0.0, 0.0]}, "mean_angle_at_the_anions_that_join_octahedra_deg": {"r²SCAN+rVV10": 170.0, "PBEsol": 169.7, "LDA": 169.5}, "as_a_film": {"normal_along_a_b_c": [0.0, 0.0, 1.0], "mean_stress_in_the_plane_GPa": {"r²SCAN+rVV10": 4.2, "PBEsol": 4.1, "LDA": 4.4}, "energy_over_the_stress-free_cell_meV_per_formula_unit": {"r²SCAN+rVV10": 57.2, "PBEsol": 55.8, "LDA": 58.5}}, "what_explains_them_in_r²SCAN+rVV10": {"by_element": {"Sr": {"mean_bond_A": 2.611, "shortest_bond_A": 2.391, "coordination": 6.2, "largest_shift_A": 0.17, "mean_PBEsol_born_charge_along_a_b_c_e": [2.35, 2.35, 2.62]}, "Zr": {"mean_bond_A": 2.111, "shortest_bond_A": 2.083, "coordination": 6.0, "largest_shift_A": 0.0, "mean_PBEsol_born_charge_along_a_b_c_e": [5.76, 5.76, 5.0]}, "O": {"largest_shift_A": 0.47, "mean_PBEsol_born_charge_along_a_b_c_e": [-2.62, -2.62, -2.56]}}, "framework's_bonds": {"ideal": 24, "lost": 0, "new": 0}, "valence_edge": {"over_the_mean_potential_at_the_oxygen_cores_eV": 121.44, "elements'_shares": {"O": 0.94, "Sr": 0.05}}, "conduction_edge": {"over_the_mean_potential_at_the_oxygen_cores_eV": 125.16, "elements'_shares": {"Zr": 0.82, "Sr": 0.15}}}, "changes": {"from": "Ruddlesden–Popper Sr₂ZrO₄, as a (001) film at 0% biaxial strain", "1000 over the static permittivity normal to the film": {"r²SCAN+rVV10": 5.6, "PBEsol": 5.9, "LDA": 6.1, "methods_agree_on_the_sign": "yes"}, "1000 over the mean static permittivity": {"r²SCAN+rVV10": -4.4, "PBEsol": -5.0, "LDA": -3.9, "methods_agree_on_the_sign": "yes"}, "the permittivity between fields of ±1 MV/cm normal to the film": {"r²SCAN+rVV10": -1.3, "PBEsol": -1.3, "LDA": -1.2, "methods_agree_on_the_sign": "yes"}, "the gap, in eV": {"r²SCAN+rVV10": -0.18, "PBEsol": -0.16, "LDA": -0.17, "HSE06": -0.17, "dielectric-dependent hybrid": -0.16, "methods_agree_on_the_sign": "yes"}}, "r²SCAN+rVV10_structure": {"cell_A": [[4.223, 4.223, 0.0], [4.223, -4.223, 0.0], [0.0, 0.0, -12.306]], "fractional_positions": {"Sr": "0.9805 0.5195 0.1471; 0.0195 0.4805 0.8529; 0.5195 0.9805 0.1471; 0.4805 0.0195 0.8529; 0.9805 0.9805 0.6471; 0.0195 0.0195 0.3529; 0.5195 0.5195 0.6471; 0.4805 0.4805 0.3529", "Zr": "0.0000 0.5000 0.5000; 0.5000 0.0000 0.5000; 0.0000 0.0000 0.0000; 0.5000 0.5000 0.0000", "O": "0.9464 0.5536 0.6652; 0.0536 0.4464 0.3348; 0.2500 0.2500 0.5304; 0.9464 0.9464 0.1652; 0.0536 0.0536 0.8348; 0.5536 0.9464 0.6652; 0.4464 0.0536 0.3348; 0.2500 0.2500 0.0304; 0.2500 0.7500 0.5000; 0.2500 0.7500 0.0000; 0.7500 0.2500 0.5000; 0.7500 0.7500 0.4696; 0.5536 0.5536 0.1652; 0.4464 0.4464 0.8348; 0.7500 0.7500 0.9696; 0.7500 0.2500 0.0000"}}, "run_times": ["a search with the learned potential PET-MAD, 2 runs (28 atoms): 69 to 80 s each on 16 vCPUs (Intel Xeon).", "PBEsol relaxation in VASP, 6 runs (28 atoms): 216 to 441 s each on 16 vCPUs (AMD EPYC).", "PBEsol forces on displaced atoms in VASP, 4 runs (28 atoms): 764 to 1,140 s each on 16 vCPUs (AMD EPYC, Intel Xeon).", "r²SCAN+rVV10 relaxation in VASP, 2 runs (28 atoms): 946 to 1,164 s each on 16 vCPUs (AMD EPYC).", "PBEsol permittivity and Born charges by perturbation theory in VASP, 3 runs (28 atoms): 1,093 to 1,167 s each on 16 vCPUs (AMD EPYC, Intel Xeon).", "r²SCAN+rVV10 forces on displaced atoms in VASP, 4 runs (28 atoms): 776 to 1,210 s each on 16 vCPUs (AMD EPYC, Intel Xeon).", "r²SCAN+rVV10 relaxation under constant forces in VASP (28 atoms): 1,056 s on 16 vCPUs (Intel Xeon).", "r²SCAN+rVV10 levels on a fine mesh in VASP (28 atoms): 456 s on 16 vCPUs (AMD EPYC).", "PBEsol relaxation under constant forces in VASP (28 atoms): 153 s on 16 vCPUs (Intel Xeon).", "PBEsol levels on a fine mesh in VASP, 3 runs (28 atoms): 287 to 348 s each on 16 vCPUs (AMD EPYC, Intel Xeon).", "LDA relaxation in VASP, 2 runs (28 atoms): 176 to 429 s each on 16 vCPUs (AMD EPYC).", "LDA forces on displaced atoms in VASP, 2 runs (28 atoms): 381 to 730 s each on 16 vCPUs (AMD EPYC).", "LDA permittivity and Born charges by perturbation theory in VASP (28 atoms): 1,004 s on 16 vCPUs (AMD EPYC).", "LDA relaxation under constant forces in VASP (28 atoms): 146 s on 16 vCPUs (Intel Xeon).", "LDA levels on a fine mesh in VASP (28 atoms): 281 s on 16 vCPUs (AMD EPYC).", "HSE06 single point in VASP, 2 runs (28 atoms): 866 to 1,367 s each on 32 vCPUs (AMD EPYC).", "dielectric-dependent hybrid single point in VASP (28 atoms): 919 s on 32 vCPUs (Intel Xeon)."]}